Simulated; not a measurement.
{"formula": "InAl7N8", "space_group": "Cm", "property": "point defect", "of": {"defect": "interstitial H"}, "method": {"name": "r²SCAN supercell at one k-point, searched from several starting structures in PBEsol, corrected for its size, and set against HSE06's band edges, with the energies of the states that are stable or nearly so from a larger supercell of 128 atoms", "program": "VASP 6.6.1, with our DFT code for the band edges and the permittivity, and pydefect 0.10.1 for the correction", "known_error": "Hydrogen's levels were 0.07 eV from measured ones on average in eight semiconductors, though in wide gaps it came out deep where a shallow state is also seen; formation energies were 0.5 eV off for Schottky and Frenkel pairs, nearly all in halides, and a like calculation of neutral oxygen vacancies was 0.8 eV off; those tests had no larger supercell."}, "notes": ["Charges from +1 to −1 were calculated, in a supercell of 64 atoms whose images lie 9.8 Å apart. There, at one mean-value k-point, away from Γ, VASP relaxed 39 defect structures with PBEsol, and then, with r²SCAN, the best at each charge that the defect held. A relaxation stops, often at its first step in the second functional, once it is predicted to gain under 4 meV more in the first or 8 meV in the second, and that gain is counted. One that runs out of steps may have up to 50 meV left. The size correction (after Kumagai and Oba) uses a static permittivity of 8.2 to 9.5 by axis.", "Only its likeliest places were calculated, so a lower one may have been missed. Only the nearest neighbours are listed, so longer bonds may be left out. HSE06 often makes so wide a gap too narrow, by a few tenths of an eV or, in the widest, by over 2 eV, so levels may lie further from one edge or both than is given, and one just inside the true gap may be missed. The edges' error also passes into the formation energies of charged states, and of those with a shallow or localised carrier.", "The remaining notes are on the crystal's structure and ground state.", "The gap in r²SCAN is typically 20 to 30% too narrow, by our tests."], "caution": "Some of these results are doubtful; see the notes after them.", "structure": {"cell": {"a": 10.17, "b": 6.314, "c": 7.463, "beta": 132.77}, "sites": [["In", "2a", 0, 0, 0], ["Al", "2a", 0.0872, 0, 0.6678], ["Al", "2a", 0.5007, 0, 0.0077], ["Al", "2a", 0.5767, 0, 0.6676], ["Al", "4b", 0.2497, 0.2528, 0.5039], ["Al", "4b", 0.3372, 0.2498, 0.1753], ["N", "2a", 0.2086, 0, 0.0022], ["N", "2a", 0.277, 0, 0.6696], ["N", "2a", 0.6919, 0, 0.0059], ["N", "2a", 0.7505, 0, 0.6437], ["N", "4b", 0.0273, 0.2674, 0.1858], ["N", "4b", 0.4389, 0.2528, 0.5055]], "relaxed_in": "r²SCAN", "starting_structure": "an ordered model of a disordered alloy, made by putting other elements into a structure from the Materials Project or the Crystallography Open Database and relaxing it with the learned potential PET-OMat"}, "values": {"host_band_gap_eV": 4.53, "stable_charges": [1, -1], "transition_levels": [{"charges": "+1/-1", "above_valence_band_eV": 3.22, "below_conduction_band_eV": 1.31}], "formation_energy_with_fermi_level_at_valence_band_top_eV": {"+1": -0.91, "-1": 5.53}, "formation_energy_with_fermi_level_in_mid_gap_eV": 1.35, "growth_for_these_energies": {"favours_the_defect": "most", "chemical_potentials_from_elements_at_0_K_eV": {"H": -0.71}, "in_equilibrium_with": ["H₂ gas at 1000 K and 1 bar"]}}, "ground_state": {"method": "r²SCAN", "program": "our DFT code", "energy_above_hull_meV_per_atom": 46, "magnetic_order": "none"}, "notes_on_the_results": {"notes": ["Aligned by the mean electrostatic potential, HSE06's valence-band top lies 0.64 eV below r²SCAN's, and its conduction-band bottom 0.08 eV above r²SCAN's, whose gap is 3.81 eV with the supercell's settings. Unless it is said below, a deep level stays put while those edges move, so its depth changes by that edge's shift.", "With r²SCAN, VASP also relaxed the states that are stable or nearly so in a larger supercell, of 128 atoms whose images lie 12.0 Å apart, and corrected them likewise. That changed their energies by +0.01 eV at +1, −0.01 eV at 0 and +0.02 eV at −1. The results include those changes, while the structures and any other state's energy are the first cell's. Counting from the valence-band top, the first cell alone gave (+1/−1) at 3.21 eV.", "The level (+1/−1) takes more than one electron at once (negative U), and there the charge 0 lies 0.87 eV higher with its electron self-trapped (and its self-interaction taken out).", "At a charge of +1, it has 1 N at 1.02 Å, and one Al atom has moved 0.8 Å away from it. At a charge of −1, it has 3 Al at 1.76 Å.", "These further numbers aren't settled. The distortion that traps the electron costs 1.93 eV, so that its light would peak at 2.15 eV.", "With the Fermi level at the valence-band top, the formation energy is 3.17 eV at a charge of 0. By these runs that charge is never stable.", "H₂ is taken as no richer than at 1000 K and 1 bar, and all else is at 0 K. With the Fermi level less than 0.91 eV above the valence-band top its energy is below zero, so it would form until it had pushed the Fermi level back."]}, "run_times": {"this_property": ["Our DFT code, r²SCAN single point (16 atoms, 63 k-points): 10 s on 4 vCPUs (AMD EPYC).", "Our DFT code, HSE06 single point (16 atoms, 32 k-points): 27 s on 16 vCPUs (AMD EPYC).", "Our DFT code, r²SCAN single point with band energies (16 atoms, 108 k-points, bands at 4 k-points): 10 s on 4 vCPUs (AMD EPYC).", "Our DFT code, r²SCAN DFPT Γ-point phonons, permittivity and Born charges with their ground state (16 atoms, 63 k-points, 63-point k-mesh for the density and further k-points of its own for the field's response): 34 s on 16 vCPUs (Intel Xeon).", "pydefect, finite-size charge corrections, 43 runs: 2 to 3 s each on 4 vCPUs, summing to 1.8 min.", "Its runs, timed or not, include those on the perfect crystal, and any on an element, but not those behind its hull of competing phases."]}}